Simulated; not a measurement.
{"fragment": "SiH", "formula": "SiH", "face": "NbSi₂(10-12)", "about": "Part of a network of reactions for the thermal atomic layer deposition of NbSi2 on itself. The slab was cut from the crystal at rev-vdW-DF2's lattice (a = 4.810, c = 6.607 Å), and is 7.6 Å thick, with its lowest 52% of atoms held and Si outermost. In rev-vdW-DF2 it had the lowest surface energy, by only 1 to 3%, of 24 endings of 6 low-index faces that aren't polar, each in its smallest cell, at chemical potentials midway between those of the film's equilibria with its two neighbouring solids. In rev-vdW-DF2's tests of this slab with Cl, CO and an adatom, a finer k-mesh than the energies' moved an energy of adsorption by up to 0.006 eV (0.5%), a wider cell (where the site was the same) by 0.01 eV (1.0%), and more held layers by 0.03 eV (2.5%), where the percentages are of those energies' mean size.", "method": "Plane-wave PAW DFT. rev-vdW-DF2 made the structures and vibrations, from starts that learned potentials proposed, and r²SCAN+rVV10, optB88-vdW and RPBE are single points on those structures. optB88-vdW is close kin to rev-vdW-DF2, so their agreement shows little, and RPBE has no dispersion, so it binds large fragments too weakly. A star marks what is adsorbed. Each fragment is alone in its cell on a clean face, where a film that grows is crowded and rough. Energies are electronic, with no zero-point energy unless they say so. The slab is Nb27Si60, with its lowest 45 atoms held, in a cell of 1.53 nm² by 22.5 Å, with a dipole correction. Its k-mesh is 2×2 shifted for structures and 3×3 shifted for energies, which are extrapolated from a Gaussian smearing of 0.2 eV. Each energy had a search for lower electronic states. rev-vdW-DF2's also tested for a magnet, and the other methods have spin only where it found one. Free molecules and solids were relaxed in rev-vdW-DF2 too, in cells and meshes of their own, and each method has one cutoff for them and the slab. Atoms count as bonded within 1.22 times the sum of their covalent radii plus 0.1 Å, and hollows of different stacking aren't told apart. Wavenumbers are with the slab held still, so by the reduced mass the stretch of a bond to one of its atoms is too low, by up to about half where that atom is much the lighter.", "search": "The learned potential PET-MAD relaxed 32 starts, which were made by docking it at random sites. It then tried 16 changes to the lowest. Another learned potential relaxed 48 more starts. DFT relaxed 4 of the proposed structures.", "known_errors": ["Against 9 binding energies of H, O and small molecules on Ru, Rh and Ir, derived from measurements, the mean absolute error was 0.33 eV (29% of the mean size) in rev-vdW-DF2, 0.49 (43%) in r²SCAN+rVV10, 0.33 (29%) in optB88-vdW and 0.29 (25%) in RPBE. In rev-vdW-DF2, all of them were too strong. RPBE's error is mostly that of NH₃ and two alkanes, which it binds too weakly or not at all. In rev-vdW-DF2, 7 differences between them of over 0.2 eV (0.61 on average) were 25% off, and 100% had the right sign. So rev-vdW-DF2 missed our pass mark (0.2 eV and 25%, with differences under 50% off and 85% right in sign). Trends between faces are barely tested. No measured case had a halogen, a precursor or a large ligand, or was on Mo or a compound.", "A random 75 early fragments were searched again, about three times as hard and from another seed. In rev-vdW-DF2 that found a state over 0.1 eV lower (3% of a mean formation energy) in 6 of them, by at most 0.8 eV. The larger ones among them had had about 50 to 65 starts on PET-MAD, where later ones have 112."], "formation_energy_eV": {"reaction": "SiH4(g) → SiH* + 1.5 H2(g)", "rev-vdW-DF2": -0.79, "r²SCAN+rVV10": -0.78, "optB88-vdW": -0.62, "RPBE": -0.47, "range": "0.32 eV, 48% of their mean size (0.17 eV without RPBE)", "signs": "agree"}, "in_rev-vdW-DF2": {"bonded": "Si to 2 Nb and 2 Si", "bonds_to_the_slab_Å": {"Si1–Si(s)": [2.42, 2.44], "Si1–Nb(s)": [2.69, 2.69]}, "own_bonds_Å": {"Si1–H2": 1.5}, "bader_charge_e": -0.19, "bader_charges_e": {"Si1": 0.43, "H2": -0.62}, "work_function_eV": {"clean": 4.98, "with_it": 4.92}, "d_band_centre_of_the_bonded_atoms_when_clean_eV": 0.6, "largest_move_of_a_slab_atom_Å": 0.15, "wavenumbers_cm-1": "181 233 281 489 560 2095", "poses_and_their_eV_above_it_on_the_structures_mesh": [["Si to 2 Nb and 2 Si", 0.0], ["Si to 2 Nb and 2 Si", 0.05], ["Si to 1 Nb and 3 Si", 0.21]], "structure_Å": "Si1 0.00 0.00 0.45; H2 -0.31 -0.02 1.92; Nb(s) -1.72 -0.53 -1.56; Nb(s) 1.28 -1.70 -1.20; Si(s) -0.83 2.00 -0.62; Si(s) 2.15 0.77 -0.40"}, "run_times": ["a search for a fragment's poses with the learned potential PET-MAD (89 atoms): 114 s on 16 vCPUs (AMD EPYC).", "relaxations with a learned potential, and not DFT (89 atoms): 6 s on one shared H100.", "rev-vdW-DF2 relaxation of a slab, 5 runs (87 to 89 atoms): 33 to 110 s each on 16 vCPUs (AMD EPYC).", "rev-vdW-DF2 single point on a slab, with a search for lower electronic states, 3 runs (87 to 89 atoms): 16 to 236 s each on 16 vCPUs (AMD EPYC).", "r²SCAN+rVV10 single point on a slab, with a search for lower electronic states, 2 runs (87 to 89 atoms): 126 to 139 s each on 16 vCPUs (AMD EPYC).", "optB88-vdW single point on a slab, with a search for lower electronic states, 2 runs (87 to 89 atoms): 36 to 59 s each on 16 vCPUs (AMD EPYC).", "RPBE single point on a slab, with a search for lower electronic states, 2 runs (87 to 89 atoms): 31 to 33 s each on 16 vCPUs (AMD EPYC).", "rev-vdW-DF2 force constants of an adsorbate by finite differences in the DFT code (89 atoms): 223 s on 16 vCPUs (AMD EPYC)."]}